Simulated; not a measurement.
{"formula": "GaAl3P4", "space_group": "P-43m", "property": "a dopant's or impurity's charge states, levels and formation energy", "of": {"defect": "H on P's site"}, "series": ["Guests on P's site in GaAl3P4 (P-43m)", "H on P's site in different crystals"], "results": {"r²SCAN": {"method": {"name": "r²SCAN supercell at one k-point, searched from several starting structures in PBEsol, corrected for its size, and set against HSE06's band edges, with the energies of the states that are stable or nearly so from a larger supercell of 96 atoms", "program": "VASP 6.6.1 for the supercells and the alignment of the band edges, and our DFT code for the host's permittivities, gap in HSE06 and competing phases, with our own scripts for the search, the relaxations and the size correction", "known_error": "As it's run here, against 16 measured levels of s and p elements on a site (12 in Si or Ge), this method was 0.09 eV off on average, or 7% of the gap (34% at worst), where guessing mid-gap is 31% off. That passed our mark. It gave no value for 2 more. The tests of the method as it's run here weren't blind: the calculation, and our rules for which values count, were refined after results on those cases had been seen, though nothing was fitted to them. Formation energies were checked only for 8 interstitial 3d metals in Si, and were 0.43 eV (16%) from measured ones on average, and mostly too low.", "formation_energies": "They are VASP's, all lowered by 0.02 eV, which is our DFT code's difference from it on single points at a charge of 0, each with its own elements. That is because VASP's PAW files here are lighter."}, "values": {"host_band_gap_in_HSE06_eV": 2.31, "stable_charges": [2, 0, -1, -2], "transition_levels": [{"charges": "+2/0", "above_valence_band_eV": 1.04, "below_conduction_band_eV": 1.26}, {"charges": "0/-1", "above_valence_band_eV": 2.12, "below_conduction_band_eV": 0.18}, {"charges": "-1/-2", "above_valence_band_eV": 2.29, "below_conduction_band_eV": 0.02}], "formation_energy_with_fermi_level_at_valence_band_top_eV": {"+2": 1.32, "+1": 2.48, "0": 3.41, "-1": 5.54, "-2": 7.82, "-3": 10.8}, "formation_energy_with_fermi_level_in_mid_gap_eV": 3.41, "growth_for_these_energies": {"favours_the_defect": "most", "chemical_potentials_from_elements_at_0_K_eV": {"H": -0.71, "P": -1.05}, "in_equilibrium_with": ["elemental Ga", "H₂ gas at 1000 K and 1 bar", "solid GaP from the Materials Project"]}, "unpaired_electrons": {"+2": 0, "0": 0, "-1": 1, "-2": 0}, "capture_of_a_carrier": {"charge_before": 1, "captures": "hole", "zero_phonon_line_eV": 1.16, "relaxation_energy_eV": 0.64, "mean_phonon_energy_meV": 38, "huang_rhys_factor": 16.9, "classical_barrier_to_nonradiative_capture_eV": 0.1, "emission_peak_if_radiative_eV": 0.51, "emission_width_at_300_K_eV": 0.46}}, "bader_charges": {"method": "Bader's partition of r²SCAN's density in our DFT code, on VASP's structures and spins, in units of e. They are usually much smaller than formal charges.", "by_the_cell's_charge": {"+2": {"guest": -0.8, "atom_that_it_replaces": -1.89, "nearest_neighbours": [{"element": "Al", "count": 2, "mean_charge": 2.19, "in_the_perfect_crystal": 2.21}]}, "0": {"guest": -0.84, "atom_that_it_replaces": -1.89, "nearest_neighbours": [{"element": "Al", "count": 2, "mean_charge": 2.19, "in_the_perfect_crystal": 2.21}]}, "−1": {"guest": -0.87, "atom_that_it_replaces": -1.89, "nearest_neighbours": [{"element": "Al", "count": 2, "mean_charge": 2.04, "in_the_perfect_crystal": 2.21}]}, "−2": {"guest": -0.88, "atom_that_it_replaces": -1.89, "nearest_neighbours": [{"element": "Al", "count": 2, "mean_charge": 1.92, "in_the_perfect_crystal": 2.21}]}}}, "second_code": {"method": "Our DFT code repeated the stable states in r²SCAN as single points on VASP's structures and spins, with its own PAW files and its own energies of the elements. It then searched each for a lower electronic state, with the spin free and the atoms held. The structures, the band edges, any change in a larger supercell and any hydrogen-like estimate are taken from the first calculation, so those aren't checked.", "levels_above_valence_band": {"(+2/0)": {"VASP_eV": 1.04, "dft_eV": 1.04, "difference_as_percent_of_the_gap": -0.1}, "(0/−1)": {"VASP_eV": 2.12, "dft_eV": 2.12, "difference_as_percent_of_the_gap": -0.1}, "(−1/−2)": {"VASP_eV": 2.29, "dft_eV": 2.27, "difference_as_percent_of_the_gap": -0.6}}, "formation_energy_from_the_elements_in_mid_gap": {"VASP_eV": 3.77, "dft_eV": 3.75, "difference_as_percent": -0.6}, "search_by_charge": {"+2": "It found no state more than 0.05 eV lower.", "0": "It found no state more than 0.05 eV lower.", "−1": "It found no state more than 0.05 eV lower.", "−2": "It found no state more than 0.05 eV lower."}}, "g0w0": {"method": "Our DFT code ran G₀W₀ from r²SCAN, without spin–orbit coupling, on the host's own cell, with a k-mesh of 3×3×3, and on the defect's closed shells, with the supercell's 48 sites and one k-point. A closed shell's quasiparticle gives the level with the atoms held, and our own code corrects that for the cell's size, taking its charge as a point. VASP's energy of the relaxation that follows is added where an electron leaves, and subtracted where one arrives. A level that takes several electrons at once is the mean of its steps. These levels weren't converged in the cell's size or checked against measurements, and a d or f level can depend strongly on the functional from which G₀W₀ starts.", "host's_gap_eV": 2.62, "levels": {"(+2/0)": {"r²SCAN's_level_as_percent_of_HSE06's_gap": 45, "G₀W₀'s_level_above_its_valence_band_eV": 1.17, "as_percent_of_its_gap": 45, "steps": [{"from_charge": 2, "to_charge": 1, "G₀W₀'s_level_with_the_atoms_held_eV": 1.81, "r²SCAN's_relaxation_energy_eV": 0.41, "further_fall_to_the_orientation_as_found_eV": 0.06, "note": "That relaxation is to the final state as relaxed again from its copy nearest the initial structure. The further fall is probably an artefact of this supercell and its k-point. It enters the level as a relaxation does, since the larger supercell's change counts from the orientation as found.", "change_in_a_larger_supercell_eV": 0.02}, {"from_charge": 0, "to_charge": 1, "G₀W₀'s_level_with_the_atoms_held_eV": 0.18, "r²SCAN's_relaxation_energy_eV": 0.79, "change_in_a_larger_supercell_eV": 0.01}]}, "(0/−1)": {"r²SCAN's_level_as_percent_of_HSE06's_gap": 92, "G₀W₀'s_level_above_its_valence_band_eV": 2.39, "as_percent_of_its_gap": 91, "steps": [{"from_charge": 0, "to_charge": -1, "G₀W₀'s_level_with_the_atoms_held_eV": 2.87, "r²SCAN's_relaxation_energy_eV": 0.39, "change_in_a_larger_supercell_eV": -0.09}]}, "(−1/−2)": {"r²SCAN's_level_as_percent_of_HSE06's_gap": 99, "G₀W₀'s_level_above_its_valence_band_eV": 2.42, "as_percent_of_its_gap": 92, "steps": [{"from_charge": -2, "to_charge": -1, "G₀W₀'s_level_with_the_atoms_held_eV": 1.73, "r²SCAN's_relaxation_energy_eV": 0.65, "change_in_a_larger_supercell_eV": 0.03}]}}}}, "HSE06": {"method": {"name": "HSE06 supercell at one k-point, with the atoms relaxed from where r²SCAN left them after a search in PBEsol, and corrected for its size, with r²SCAN's changes of energy in a larger supercell of 96 atoms", "program": "Our DFT code, after the semilocal runs in VASP 6.6.1, with our own scripts for the search, the relaxations and the size correction", "known_error": "As it's run here, against 18 measured levels of s and p elements on a site (13 in Si or Ge), this method was 0.08 eV off on average, or 9% of the gap (36% at worst), and mostly too high, where guessing mid-gap is 32% off. That passed our mark. The tests of the method as it's run here weren't blind: the calculation, and our rules for which values count, were refined after results on those cases had been seen, though nothing was fitted to them."}, "values": {"host_band_gap_eV": 2.31, "stable_charges": [2, 0, -1, -2], "transition_levels": [{"charges": "+2/0", "above_valence_band_eV": 1.04, "below_conduction_band_eV": 1.27}, {"charges": "0/-1", "above_valence_band_eV": 2.16, "below_conduction_band_eV": 0.15}, {"charges": "-1/-2", "above_valence_band_eV": 2.2, "below_conduction_band_eV": 0.11}]}}, "DD-RSH-CAM": {"method": {"name": "DD-RSH-CAM supercell at one k-point, with the atoms relaxed from where r²SCAN left them after a search in PBEsol, and corrected for its size, with r²SCAN's changes of energy in a larger supercell of 96 atoms", "program": "Our DFT code, after the semilocal runs in VASP 6.6.1, with our own scripts for the search, the relaxations and the size correction", "known_error": "As it's run here, against 16 measured levels of s and p elements on a site (13 in Si or Ge), this method was 0.10 eV off on average, or 10% of the gap (42% at worst), and mostly too high, where guessing mid-gap is 31% off. That passed our mark. It gave no value for 2 more. The tests of the method as it's run here weren't blind: the calculation, and our rules for which values count, were refined after results on those cases had been seen, though nothing was fitted to them."}, "values": {"host_band_gap_eV": 2.45, "stable_charges": [2, 0, -1, -2], "transition_levels": [{"charges": "+2/0", "above_valence_band_eV": 1.11, "below_conduction_band_eV": 1.34}, {"charges": "0/-1", "above_valence_band_eV": 2.25, "below_conduction_band_eV": 0.2}, {"charges": "-1/-2", "above_valence_band_eV": 2.29, "below_conduction_band_eV": 0.16}]}}}, "agreement": "The functionals r²SCAN, HSE06 and DD-RSH-CAM agree that this defect can turn positive (a donor level) or negative (an acceptor level), and that it is stable at a charge of +2, 0, −1 and −2. A level counts here however deep it is, and needn't dope the crystal. Of the levels that can be compared, (−1/−2) differs most: r²SCAN, HSE06 and DD-RSH-CAM put it 99%, 95% and 93% of the way up their gaps, and differ by 6% of the gap. These results aren't independent: the hybrids start from r²SCAN's structures and spins, or from each other's, and try no other charge, and r²SCAN takes HSE06's band edges.", "formation_energy_from_the_elements_in_mid_gap": {"about": "The guest comes from its element at 0 K, and any atom that it replaces returns to its own, so no compound limits their chemical potentials. The Fermi level is in the middle of HSE06's gap, and each method has its own lowest charge there. The elements have r²SCAN's structures and magnetic orders in each method, but for weak moments and moves worth under 0.05 eV, and any change that r²SCAN found in a larger supercell is added in each. Unless it's noted otherwise, the r²SCAN and rev-vdW-DF2 values are VASP's, shifted by our DFT code's difference from it on single points in r²SCAN. The HSE06 value comes from the same code and supercells as its levels, with no dispersion forces. The rev-vdW-DF2 value comes from single points in VASP on r²SCAN's structures and spins, at each charge within 0.5 eV of the lowest in r²SCAN. HSE06's and rev-vdW-DF2's formation energies haven't been checked against measurements.", "r²SCAN": {"program": "VASP, shifted towards our DFT code", "charge": 0, "energy_eV": 3.75}, "HSE06": {"program": "our DFT code", "charge": 0, "energy_eV": 3.74, "by_charge_with_fermi_level_at_valence_band_top_eV": {"+2": 1.67, "0": 3.74, "−1": 5.9, "−2": 8.1}}, "rev-vdW-DF2": {"program": "VASP, shifted towards our DFT code", "charge": 0, "energy_eV": 3.24}, "agreement": {"on_the_sign": "they agree", "spread_eV": 0.51, "spread_as_percent_of_the_mean_size": 14}}, "explaining_quantities": {"about": "These are for the first supercell, and the charges that came out stable, except those whose energy is only an estimate. Each functional relaxes from the last one's structure, and stops once it's predicted to gain under 8 meV more (16 in r²SCAN, after its first step), so distances may be a few hundredths of an Å off its own minimum, or still the last one's. One k-point can split bonds that should be equal, by as much as 6% for a soft centre in a narrow gap, and so a splitting of that size doesn't show a real distortion. A guest's move off its site may be false too. Orbitals are Kohn–Sham ones at the supercell's one k-point, which misses the band edges, and count from that functional's own valence-band top with no correction for the cell's charge, so they aren't transition levels. The nearest atoms needn't all be bonded.", "host_band_edges_on_r²SCAN's_structure_with_the_mean_potentials_aligned": {"r²SCAN": {"valence_band_top_eV": 0.0, "conduction_band_bottom_eV": 1.94}, "HSE06": {"valence_band_top_eV": -0.29, "conduction_band_bottom_eV": 2.02}}, "host_static_permittivity_in_r²SCAN_principal_values": [10.0, 10.0, 10.0], "r²SCAN": {"moments_and_shares": "within VASP's atomic spheres", "nearest_atoms_of_the_replaced_atom_Å": {"Al": [2.37, 2.37, 2.37], "Ga": [2.37]}, "by_charge": {"+2": {"no_atom_moved_in_this_functional": true, "nearest_atoms_Å": {"Al": [1.9, 1.92], "P": [3.33, 3.34]}, "guest_off_its_site_Å": 0.82, "largest_move_of_a_host_atom_Å": 0.53, "the_cell's_moment_μB": 0, "highest_filled_orbital": {"eV": -0.62, "percent_on_the_guest": 0}, "lowest_empty_orbital": {"eV": 1.74, "percent_on_the_guest": 2}}, "0": {"nearest_atoms_Å": {"Al": [1.8, 1.82], "Ga": [3.09], "P": [3.14]}, "guest_off_its_site_Å": 1.29, "largest_move_of_a_host_atom_Å": 0.57, "the_cell's_moment_μB": 0, "highest_filled_orbital": {"eV": 0.08, "percent_on_the_guest": 3}, "lowest_empty_orbital": {"eV": 2.18, "percent_on_the_guest": 1}}, "-1": {"nearest_atoms_Å": {"Al": [1.7, 1.86, 2.99], "Ga": [3.01]}, "guest_off_its_site_Å": 1.29, "largest_move_of_a_host_atom_Å": 0.51, "the_cell's_moment_μB": 1, "moment_on_the_guest_μB": 0.0, "highest_filled_orbital": {"eV": 1.33, "percent_on_the_guest": 1}, "lowest_empty_orbital": {"eV": 2.04, "percent_on_the_guest": 1}}, "-2": {"nearest_atoms_Å": {"Al": [1.67, 1.72], "P": [2.81, 2.81]}, "guest_off_its_site_Å": 1.65, "largest_move_of_a_host_atom_Å": 0.61, "the_cell's_moment_μB": 0, "highest_filled_orbital": {"eV": 0.96, "percent_on_the_guest": 0}, "lowest_empty_orbital": {"eV": 2.35, "percent_on_the_guest": 0}}}}, "HSE06": {"moments_and_shares": "Hirshfeld's and Voronoi's, in our DFT code", "nearest_atoms_of_the_replaced_atom_Å": {"Al": [2.37, 2.37, 2.37], "Ga": [2.37]}, "by_charge": {"+2": {"nearest_atoms_Å": {"Al": [1.9, 1.93], "P": [3.32, 3.33]}, "guest_off_its_site_Å": 0.85, "largest_move_of_a_host_atom_Å": 0.55, "the_cell's_moment_μB": 0, "highest_filled_orbital": {"eV": -0.65, "percent_on_the_guest": 0}, "lowest_empty_orbital": {"eV": 2.18, "percent_on_the_guest": 6}}, "0": {"nearest_atoms_Å": {"Al": [1.8, 1.81], "Ga": [3.05], "P": [3.15]}, "guest_off_its_site_Å": 1.28, "largest_move_of_a_host_atom_Å": 0.59, "the_cell's_moment_μB": 0, "highest_filled_orbital": {"eV": 0.05, "percent_on_the_guest": 5}, "lowest_empty_orbital": {"eV": 2.56, "percent_on_the_guest": 10}}, "-1": {"nearest_atoms_Å": {"Al": [1.7, 1.87, 2.96], "Ga": [2.97]}, "guest_off_its_site_Å": 1.27, "largest_move_of_a_host_atom_Å": 0.51, "the_cell's_moment_μB": 1, "moment_on_the_guest_μB": 0.03, "highest_filled_orbital": {"eV": 1.43, "percent_on_the_guest": 7}, "lowest_empty_orbital": {"eV": 2.35, "percent_on_the_guest": 6}}, "-2": {"nearest_atoms_Å": {"Al": [1.7, 1.74], "P": [2.76, 2.8]}, "guest_off_its_site_Å": 1.7, "largest_move_of_a_host_atom_Å": 0.61, "the_cell's_moment_μB": 0, "highest_filled_orbital": {"eV": 0.97, "percent_on_the_guest": 3}, "lowest_empty_orbital": {"eV": 2.75, "percent_on_the_guest": 1}}}}, "DD-RSH-CAM": {"moments_and_shares": "Hirshfeld's and Voronoi's, in our DFT code", "nearest_atoms_of_the_replaced_atom_Å": {"Al": [2.37, 2.37, 2.37], "Ga": [2.38]}, "by_charge": {"+2": {"nearest_atoms_Å": {"Al": [1.9, 1.92], "P": [3.32, 3.33]}, "guest_off_its_site_Å": 0.84, "largest_move_of_a_host_atom_Å": 0.54, "the_cell's_moment_μB": 0, "highest_filled_orbital": {"eV": -0.65, "percent_on_the_guest": 0}, "lowest_empty_orbital": {"eV": 2.35, "percent_on_the_guest": 7}}, "0": {"nearest_atoms_Å": {"Al": [1.8, 1.81], "Ga": [3.03], "P": [3.15]}, "guest_off_its_site_Å": 1.27, "largest_move_of_a_host_atom_Å": 0.59, "the_cell's_moment_μB": 0, "highest_filled_orbital": {"eV": 0.06, "percent_on_the_guest": 6}, "lowest_empty_orbital": {"eV": 2.73, "percent_on_the_guest": 10}}, "-1": {"nearest_atoms_Å": {"Al": [1.7, 1.86, 2.96], "Ga": [2.95]}, "guest_off_its_site_Å": 1.26, "largest_move_of_a_host_atom_Å": 0.52, "the_cell's_moment_μB": 1, "moment_on_the_guest_μB": 0.03, "highest_filled_orbital": {"eV": 1.45, "percent_on_the_guest": 7}, "lowest_empty_orbital": {"eV": 2.54, "percent_on_the_guest": 6}}, "-2": {"nearest_atoms_Å": {"Al": [1.7, 1.73], "P": [2.76, 2.8]}, "guest_off_its_site_Å": 1.69, "largest_move_of_a_host_atom_Å": 0.61, "the_cell's_moment_μB": 0, "highest_filled_orbital": {"eV": 1.0, "percent_on_the_guest": 3}, "lowest_empty_orbital": {"eV": 2.93, "percent_on_the_guest": 1}}}}}, "structure": {"host": {"relaxed_in": "r²SCAN", "relaxed_by": "our DFT code", "cell": {"a": 5.473}, "sites": [["Ga", "1a", 0, 0, 0], ["Al", "3c", 0, 0.5, 0.5], ["P", "4e", 0.2502, 0.2502, 0.2502]], "starting_structure": "an ordered model of a disordered alloy, made by putting other elements into a structure from the Materials Project or the Crystallography Open Database and relaxing it with the learned potential PET-OMat"}, "defect_in_r²SCAN": {"supercell_vectors_Å": [[-5.473, -5.473, 5.473], [-5.473, 5.473, 5.473], [-5.473, 0.0, -10.945]], "the_16_nearest_atoms_from_the_guest_by_charge_Å": {"+2": [["Al", -1.26, 1.27, 0.64], ["Al", 1.29, -1.27, 0.64], ["P", -0.03, -2.72, 1.92], ["P", -2.73, -0.02, 1.93], ["P", 0.03, 2.73, 1.94], ["P", 2.74, 0.03, 1.94], ["Ga", -1.65, -1.67, -2.51], ["Al", 1.69, 1.65, -2.5], ["P", -2.61, 2.62, -0.82], ["P", 2.64, -2.63, -0.8], ["Ga", -1.36, -1.36, 3.32], ["Al", 1.39, 1.38, 3.32], ["P", 2.75, 2.73, -0.76], ["P", -2.75, -2.76, -0.79], ["Al", -1.31, -4.12, 0.51], ["Al", -4.12, -1.33, 0.52]], "0": [["Al", 0.29, 1.25, -1.27], ["Al", 0.29, -1.29, 1.25], ["Ga", -2.77, -1.01, -0.93], ["P", 1.52, 0.02, 2.75], ["P", 1.55, 2.74, 0.01], ["P", 1.54, -0.05, -2.76], ["P", 1.52, -2.79, -0.05], ["Al", -2.79, 1.05, 1.11], ["Al", 2.9, 1.35, 1.36], ["Ga", 2.9, -1.49, -1.48], ["P", -1.29, 2.52, 2.54], ["P", -1.3, 2.56, -2.54], ["P", -1.38, -2.57, -2.51], ["P", -1.21, -2.62, 2.61], ["P", 4.22, -0.03, -0.07], ["Al", 0.04, -1.4, -4.02]], "-1": [["Al", -1.22, 1.15, 0.27], ["Al", 1.41, -1.21, 0.02], ["Al", 1.31, 0.83, -2.56], ["Ga", -0.89, -1.09, -2.66], ["P", 0.14, 2.64, 1.51], ["P", -2.69, -0.14, 1.55], ["P", 0.14, -2.77, 1.4], ["P", 2.89, -0.09, 1.5], ["Al", 1.5, 1.25, 2.86], ["Ga", -1.32, -1.56, 2.86], ["P", -2.5, 2.5, -1.26], ["P", -2.46, -2.7, -1.33], ["P", 2.74, 2.47, -1.29], ["P", 2.81, -2.77, -1.24], ["P", 0.08, -0.13, 4.19], ["Al", 1.5, 3.96, 0.07]], "-2": [["Al", -1.28, 0.98, -0.43], ["Al", 1.34, -0.93, -0.56], ["P", 0.12, -2.64, 0.94], ["P", 0.04, 2.64, 0.97], ["P", -2.78, -0.03, 1.12], ["P", 2.83, 0.02, 1.08], ["Ga", -1.31, -1.4, 2.39], ["Ga", -1.35, -0.92, -2.62], ["Al", 1.43, 1.37, 2.4], ["Al", 1.46, 0.98, -2.72], ["P", 0.04, 0.01, 3.79], ["P", -2.68, 2.64, -1.59], ["P", 2.75, -2.67, -1.65], ["P", -2.73, -2.73, -1.6], ["P", 2.82, 2.7, -1.67], ["Al", -1.32, -4.09, -0.28]]}}}, "notes": {"on all the methods": ["Charges from +2 to −4 were calculated, in a supercell of 48 atoms whose images lie 9.5 Å apart. There, at one mean-value k-point, away from Γ, VASP relaxed 98 defect structures with PBEsol, and then, with r²SCAN, the best at each charge that the defect held. A relaxation stops, often at its first step in the second functional, once it is predicted to gain under 4 meV more in the first or 8 meV in the second (16 after its first step), and that gain is counted. One that runs out of steps may have up to 50 meV left. The size correction (after Kumagai and Oba) uses a static permittivity of 10.0. Of the structures in PBEsol, 60 began from random distortions, at charges of +2, +1, 0, −1 and −2. Where PBEsol left other forms near the best there, the lowest few were relaxed in r²SCAN too. Last, nine in PBEsol began from the best structure of a nearby charge. That stage found no clearly lower state that is counted.", "That near the conduction-band bottom, and at so high a charge, (−1/−2) may not lie in the gap at all, given the error of the correction for the cell's size.", "Only the nearest neighbours are listed, so longer bonds may be left out.", "Every value leaves out spin–orbit coupling, which in r²SCAN narrows the host's gap by 0.02 eV (1%).", "The host was relaxed with its symmetry kept. On a coarser k-mesh that both codes took, VASP's gap with the supercell's PAW files differs from our DFT code's in HSE06 by +0.003 eV (+0.1%), and in DD-RSH-CAM by +0.009 eV (+0.4%).", "DD-RSH-CAM's share of exact exchange comes from the electronic permittivity in r²SCAN, and wasn't made self-consistent. Fitted to the screening in the random-phase approximation on r²SCAN's bands, its inverse range is 1.24 Å⁻¹.", "The search can still miss a lower structure. In 91 settled defects of a random sample, twelve further random starting structures at each charge that they held lowered the least energy at some Fermi level by over 0.1 eV in 11, in r²SCAN's first supercell. The median of those falls was 0.4 eV (17% of the gap), and the largest 1.9 eV. Counting unstable charges too, 27 of 424 states fell by over 0.1 eV. This record's values include no such further random structures.", "To scale any error here, 0.1 eV is 4.3% of this crystal's gap in HSE06. The tests and other runs of ours that the methods' notes cite mostly used earlier builds of the programs."], "on r²SCAN": ["Aligned by the mean electrostatic potential, HSE06's valence-band top lies 0.29 eV below r²SCAN's, and its conduction-band bottom 0.08 eV above r²SCAN's, whose gap is 1.94 eV with the supercell's settings. Unless it is said below, a deep level stays put while those edges move, so its depth changes by that edge's shift.", "With r²SCAN, VASP also relaxed the states that are stable or nearly so in a larger supercell, of 96 atoms whose images lie 13.4 Å apart, and corrected them likewise. That changed their energies by −0.01 eV at +2, +0.01 eV at +1, +0.03 eV at 0, −0.06 eV at −1 and −0.03 eV at −2. The results include those changes, while the structures and the relaxation that follows a capture are the first cell's. Any other charge takes the change of the nearest one that was repeated. Counting from the valence-band top, the first cell alone gave (+2/0) at 1.03 eV; (0/−1) at 2.21 eV; (−1/−2) at 2.26 eV.", "The level (+2/0) takes more than one electron at once (negative U), and there the charge +1 lies 0.11 eV higher.", "At a charge of +2, it has 2 Al at 1.91 Å, where P had 1 Ga at 2.37 Å and 3 Al at 2.37 Å (of which 1 Ga is now 3.44 Å away and 1 Al is now 3.44 Å away), and lies 0.8 Å off the site. At a charge of 0, it has 2 Al at 1.81 Å, where P had 1 Ga at 2.37 Å and 3 Al at 2.37 Å (of which 1 Ga is now 3.09 Å away and 1 Al is now 3.18 Å away), and lies 1.3 Å off the site. At a charge of −1, with one unpaired electron and 37% of the atoms' spin on one Ga and one Al, it has 2 Al at 1.70 to 1.86 Å, where P had 1 Ga at 2.37 Å and 3 Al at 2.37 Å (of which 1 Ga is now 3.01 Å away and 1 Al is now 2.99 Å away), and lies 1.3 Å off the site. At a charge of −2, it has 2 Al at 1.67 to 1.72 Å, where P had 1 Ga at 2.37 Å and 3 Al at 2.37 Å (of which 1 Ga is now 3.08 Å away and 1 Al is now 3.24 Å away), and lies 1.6 Å off the site.", "These energies put the crystal 3 meV per atom above its competing phases of other formulas, which is within the functional's error, so it is taken as level with them, which narrows the chemical potentials' range or fixes them.", "At a charge of +1 the defect can capture a hole from the valence-band top, which frees 1.16 eV. The atoms then move, by 4.1 amu^½ Å in mass-weighted distance, and give 0.64 eV to phonons, so the emission peaks at 0.51 eV. Of that relaxation, 0.05 eV is the correction for the cell's size, mostly for the ions' polarisation beyond it. The motion and its forces are only those within the cell. By the forces that set off that motion, the phonons' mean energy is 38 meV, and so the Huang–Rhys factor is 17. That makes the band 0.37 eV wide at half its height in the cold, and 0.46 eV at 300 K. The two states' parabolas cross 0.10 eV up, which is the classical barrier to capture without light. Any error in HSE06's gap passes into these energies. This capture is at the level (+2/+1), 1.16 eV above the valence-band top and 1.15 eV below the conduction-band bottom. That isn't among the levels above, since the state at a charge of +1 misses being stable by 0.11 eV where it comes nearest. In that state, with one unpaired electron and 55% of the atoms' spin on one Ga and one Al, it has 2 Al at 1.84 Å, where P had 1 Ga at 2.37 Å and 3 Al at 2.37 Å (of which 1 Ga is now 3.31 Å away and 1 Al is now 3.31 Å away), and lies 1.1 Å off the site. Stiff modes rule the phonons' mean energy, so the Huang–Rhys factor is a lower bound. In our tests of an earlier version of this method in GaN, emission peaks were 0.15 to 0.9 eV too low, or 4 to 26% of its gap.", "With the Fermi level at the valence-band top, the formation energy is 14.04 eV at a charge of −4. By these runs that charge is never stable, and in a larger cell the defect may not keep it.", "H₂ is taken as no richer than at 1000 K and 1 bar, and all else is at 0 K.", "At a charge of −3, where it isn't stable, the last carriers may be the band's own, which only so small a cell holds near the defect. The size correction reaches 2.0 eV in the first supercell, so the energy at a charge of −3 is less sure. The level (−1/−2) lies inside r²SCAN's own conduction band, and would leave the gap if it moved with that edge to HSE06's. The charge −1 is stable by only 0.08 eV, which is within this method's error, so it may not be stable at all.", "The chemical potentials rest on energies at 0 K in r²SCAN, by our DFT code, of the elements, the host and any competing phases, each relaxed within its symmetry and searched for lower magnetic states in small cells. Those phases were picked from lists of known and predicted crystals by earlier calculations and learned potentials' estimates, so one may have been missed. Unmeasured cells that seem to be only the host with a little of the guest weren't counted."], "on HSE06": ["Our DFT code then relaxed the perfect cell and seven of the defect's structures in HSE06, on the same lattice. The perfect cell's atoms hardly moved. The valence-band top and the gap of 2.31 eV are HSE06's by our DFT code for the crystal's own cell, whose atoms were relaxed likewise, but on a k-mesh and with its symmetry kept. That hardly changed the gap.", "At each structure's end our DFT code searched for a lower electronic state, with the net spin free. The atoms were held in that search, so it can miss a state that is lower only once they have moved. For the states that count it found none more than 0.03 eV lower.", "With r²SCAN, VASP also relaxed the states that are stable or nearly so in a larger supercell, of 96 atoms whose images lie 13.4 Å apart, and corrected them likewise. That changed their energies by −0.01 eV at +2, +0.01 eV at +1, +0.03 eV at 0, −0.06 eV at −1 and −0.03 eV at −2. HSE06 wasn't run in that cell, and its energies at those charges are given the same changes. Any other charge takes the change of the nearest one that was repeated.", "As the Fermi level rises through the gap, the defect's charge goes from +2 to 0, then −1, then −2. (+2/0) lies 1.04 eV above the valence-band top and 1.27 eV below the conduction-band bottom. It takes more than one electron at once (negative U), and there the charge +1 lies 0.18 eV higher. (0/−1) lies 2.16 eV above the valence-band top and 0.15 eV below the conduction-band bottom. (−1/−2) lies 2.20 eV above the valence-band top and 0.11 eV below the conduction-band bottom.", "Counting from the valence-band top, the study from r²SCAN's energies, in the same gap, has (+2/0) at 1.04 eV; (0/−1) at 2.12 eV; (−1/−2) at 2.29 eV.", "At a charge of +2, it has 2 Al at 1.91 Å, where P had 1 Ga at 2.37 Å and 3 Al at 2.37 Å (of which 1 Ga is now 3.49 Å away and 1 Al is now 3.47 Å away), and lies 0.8 Å off the site. At a charge of 0, it has 2 Al at 1.81 Å, where P had 1 Ga at 2.37 Å and 3 Al at 2.37 Å (of which 1 Ga is now 3.05 Å away and 1 Al is now 3.15 Å away), and lies 1.3 Å off the site. At a charge of −1, with one unpaired electron and 43% of the atoms' spin on two Al and one Ga, it has 2 Al at 1.70 to 1.87 Å, where P had 1 Ga at 2.37 Å and 3 Al at 2.37 Å (of which 1 Ga is now 2.97 Å away and 1 Al is now 2.96 Å away), and lies 1.3 Å off the site. At a charge of −2, it has 2 Al at 1.70 to 1.74 Å, where P had 1 Ga at 2.37 Å and 3 Al at 2.37 Å (of which 1 Ga is now 3.13 Å away and 1 Al is now 3.27 Å away), and lies 1.7 Å off the site.", "The defect's own relaxation in HSE06 gained 0.01 eV at +2, 0.00 eV at +1, 0.01 eV at 0, 0.01 eV at −1, 0.02 eV at −2, 0.01 eV at −3 and 0.02 eV at −4.", "The following capture's numbers are only for information, and aren't settled, since one of its two states isn't counted as stable. At a charge of +1 the defect can capture a hole from the valence-band top, which frees 1.22 eV. The atoms then move, by 4.4 amu^½ Å in mass-weighted distance, and give 0.71 eV to phonons, so the emission peaks at 0.51 eV. Of that relaxation, 0.05 eV is the correction for the cell's size, mostly for the ions' polarisation beyond it. The motion and its forces are only those within the cell. By the forces that set off that motion, the phonons' mean energy is 38 meV, and so the Huang–Rhys factor is 19. That makes the band 0.39 eV wide at half its height in the cold, and 0.49 eV at 300 K. The two states' parabolas cross 0.09 eV up, which is the classical barrier to capture without light. Any error in HSE06's gap passes into these energies. This capture is at the level (+2/+1), 1.22 eV above the valence-band top and 1.09 eV below the conduction-band bottom. That isn't among the levels above, since the state at a charge of +1 misses being stable by 0.18 eV where it comes nearest. In that state, with one unpaired electron and 49% of the atoms' spin on one Ga and one Al, it has 2 Al at 1.84 Å, where P had 1 Ga at 2.37 Å and 3 Al at 2.37 Å (of which 1 Ga is now 3.29 Å away and 1 Al is now 3.29 Å away), and lies 1.1 Å off the site.", "The charge −1 is stable by only 0.02 eV, which is within this method's error, so it may not be stable at all."], "on DD-RSH-CAM": ["Our DFT code then relaxed the perfect cell and seven of the defect's structures in DD-RSH-CAM, on the same lattice. The perfect cell's atoms moved by up to 0.01 Å, which gained 0.01 eV, and the defect's structures were given the same moves beforehand. The valence-band top and the gap of 2.45 eV are DD-RSH-CAM's by our DFT code for the crystal's own cell, whose atoms were relaxed likewise, but on a k-mesh and with its symmetry kept. That hardly changed the gap. DD-RSH-CAM's share of exact exchange falls from 100% at short range to 13% at long range, which is the inverse of the crystal's electronic permittivity, and is half way between at 0.4 Å.", "At each structure's end our DFT code searched for a lower electronic state, with the net spin free. The atoms were held in that search, so it can miss a state that is lower only once they have moved. For the states that count it found none more than 0.03 eV lower.", "With r²SCAN, VASP also relaxed the states that are stable or nearly so in a larger supercell, of 96 atoms whose images lie 13.4 Å apart, and corrected them likewise. That changed their energies by −0.01 eV at +2, +0.01 eV at +1, +0.03 eV at 0, −0.06 eV at −1 and −0.03 eV at −2. DD-RSH-CAM wasn't run in that cell, and its energies at those charges are given the same changes. Any other charge takes the change of the nearest one that was repeated.", "As the Fermi level rises through the gap, the defect's charge goes from +2 to 0, then −1, then −2. (+2/0) lies 1.11 eV above the valence-band top and 1.34 eV below the conduction-band bottom. It takes more than one electron at once (negative U), and there the charge +1 lies 0.17 eV higher. (0/−1) lies 2.25 eV above the valence-band top and 0.20 eV below the conduction-band bottom. (−1/−2) lies 2.29 eV above the valence-band top and 0.16 eV below the conduction-band bottom.", "Counting from the valence-band top, the study from r²SCAN's energies, in HSE06's gap of 2.3 eV, has (+2/0) at 1.04 eV; (0/−1) at 2.12 eV; (−1/−2) at 2.29 eV. That puts (+2/0) 1.26 eV, (0/−1) 0.18 eV and (−1/−2) 0.02 eV below HSE06's conduction-band bottom.", "At a charge of +2, it has 2 Al at 1.91 Å, where P had 3 Al at 2.37 Å and 1 Ga at 2.38 Å (of which 1 Ga is now 3.46 Å away and 1 Al is now 3.47 Å away), and lies 0.8 Å off the site. At a charge of 0, it has 2 Al at 1.80 Å, where P had 3 Al at 2.37 Å and 1 Ga at 2.38 Å (of which 1 Ga is now 3.03 Å away and 1 Al is now 3.15 Å away), and lies 1.3 Å off the site. At a charge of −1, with one unpaired electron and 42% of the atoms' spin on two Al and one Ga, it has 2 Al at 1.70 to 1.86 Å, where P had 3 Al at 2.37 Å and 1 Ga at 2.38 Å (of which 1 Ga is now 2.95 Å away and 1 Al is now 2.96 Å away), and lies 1.3 Å off the site. At a charge of −2, it has 2 Al at 1.70 to 1.73 Å, where P had 3 Al at 2.37 Å and 1 Ga at 2.38 Å (of which 1 Ga is now 3.12 Å away and 1 Al is now 3.27 Å away), and lies 1.7 Å off the site.", "The defect's own relaxation in DD-RSH-CAM gained 0.00 eV at +2, 0.01 eV at +1, 0.01 eV at 0, 0.01 eV at −1, 0.02 eV at −2, 0.02 eV at −3 and 0.02 eV at −4.", "The following capture's numbers are only for information, and aren't settled, since one of its two states isn't counted as stable. At a charge of +1 the defect can capture a hole from the valence-band top, which frees 1.28 eV. The atoms then move, by 4.5 amu^½ Å in mass-weighted distance, and give 0.72 eV to phonons, so the emission peaks at 0.56 eV. Of that relaxation, 0.05 eV is the correction for the cell's size, mostly for the ions' polarisation beyond it. The motion and its forces are only those within the cell. By the forces that set off that motion, the phonons' mean energy is 38 meV, and so the Huang–Rhys factor is 19. That makes the band 0.39 eV wide at half its height in the cold, and 0.49 eV at 300 K. The two states' parabolas cross 0.11 eV up, which is the classical barrier to capture without light. Any error in DD-RSH-CAM's gap passes into these energies. This capture is at the level (+2/+1), 1.28 eV above the valence-band top and 1.17 eV below the conduction-band bottom. That isn't among the levels above, since the state at a charge of +1 misses being stable by 0.17 eV where it comes nearest. In that state, with one unpaired electron and 48% of the atoms' spin on one Ga and one Al, it has 2 Al at 1.83 Å, where P had 3 Al at 2.37 Å and 1 Ga at 2.38 Å (of which 1 Ga is now 3.26 Å away and 1 Al is now 3.28 Å away), and lies 1.1 Å off the site.", "The charge −1 is stable by only 0.02 eV, which is within this method's error, so it may not be stable at all."]}, "run_times": ["HSE06 single point, with a search for lower states, in our DFT code, 2 runs (48 atoms): 42 to 144 s each on 8 vCPUs (AMD EPYC, Intel Xeon).", "HSE06 relaxation, with a search for lower states, in our DFT code, 9 runs (48 atoms): 74 to 761 s each on 8 vCPUs (AMD EPYC, Intel Xeon).", "HSE06 band edges of the host in our DFT code, 2 runs (8 atoms): 9 to 21 s each on 16 vCPUs (AMD EPYC, Intel Xeon).", "HSE06 relaxation of the host's own cell in our DFT code (8 atoms): 13 s on 8 vCPUs (AMD EPYC).", "DD-RSH-CAM single point, with a search for lower states, in our DFT code, 2 runs (48 atoms): 126 to 184 s each on 8 vCPUs (AMD EPYC, Intel Xeon).", "DD-RSH-CAM relaxation, with a search for lower states, in our DFT code, 9 runs (48 atoms): 105 to 925 s each on 8 vCPUs (AMD EPYC, Intel Xeon).", "DD-RSH-CAM band edges of the host in our DFT code, 2 runs (8 atoms): 12 to 27 s each on 16 vCPUs (AMD EPYC, Intel Xeon).", "DD-RSH-CAM relaxation of the host's own cell in our DFT code (8 atoms): 17 s on 8 vCPUs (AMD EPYC).", "HSE06 single point of a reference in our DFT code, 2 runs (2 to 4 atoms): 5 to 54 s each on 8 vCPUs (AMD EPYC, Intel Xeon).", "r²SCAN single point, with a search for lower states, in our DFT code, 5 runs (48 atoms): 29 to 114 s each on 8 vCPUs (AMD EPYC, Intel Xeon).", "r²SCAN single point of a reference in our DFT code, 2 runs (2 to 4 atoms): 4 s each on 8 vCPUs (AMD EPYC).", "G₀W₀ of the host in our DFT code (8 atoms): 8 s on 16 vCPUs (AMD EPYC).", "G₀W₀ of a doped supercell in our DFT code, 3 runs (48 atoms): 28 to 33 s each on 16 vCPUs (AMD EPYC)."]}